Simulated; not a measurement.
{"formula": "NiSiO3", "space_group": "C2/c", "property": "orbital make-up of the electronic states", "method": {"name": "r²SCAN+U (U = 2.4 eV on Ni), with Löwdin's projections of the states", "program": "our DFT code", "known_error": "In our tests on eleven compounds of Cr to Ni, VASP's U, which acts on other orbitals than our DFT code's, gave the d states 1 to 9 points more of the valence edge, in one made the lowest empty state another band's, and moved the d states' centre up by up to 0.4 eV and the anion's p down by up to 0.6 in the five where those were compared, while another choice of orbitals often changes a share by 10 to 60% of itself."}, "notes": ["Our DFT code projects the states on free atoms' orbitals, made orthogonal by Löwdin's method, and our own script averages over energy, so counts and shares are approximate.", "A shell's centre is the mean energy of the middle 80% of its filled states, over all its element's atoms, and its marks are the means around their 10% and 90% points. Its count includes its share of the bonds, so a formally empty shell has one too.", "What a shell has below the lowest energy that is counted, as in the 2s bands of N, O and F, is left out, so its count can be short.", "Energies are from the valence-band top, and states are counted down to −12 eV. A shell may have gaps between its marks, so its centre is a mean and needn't be a level. Weight in a distant band can pull a mark far out, and the centre too.", "The U lowers the filled states of the shell that it acts on and raises the empty ones, so these figures depend on its size.", "The shares of the highest filled and the lowest empty state are means over any states that are degenerate with them. Those within 0.3 eV can differ, since a flatter band nearby can outweigh that state.", "The rest of the states lies in shells that aren't named, such as most elements' outer s, or in no orbital, as between the atoms. Most metals' empty p shells aren't projected on, so their neighbours' counts and shares take in part of that weight.", "The remaining notes are on the crystal's structure and ground state.", "In our tests on oxides of divalent Mn or Ni, the gap in r²SCAN with a U was mostly too narrow, by up to 1.8 eV.", "r²SCAN+U can choose the wrong magnetic order, or give one to a crystal that really has none."], "values": {"filled_shells": {"Ni 3d": {"electrons_per_atom": 8.2, "centre_eV": -2.51, "lower_mark_eV": -5.3, "upper_mark_eV": -0.8}, "Si 3p": {"electrons_per_atom": 0.9, "centre_eV": -5.23, "lower_mark_eV": -7.6, "upper_mark_eV": -2.1}, "O 2p": {"electrons_per_atom": 5.2, "centre_eV": -3.5, "lower_mark_eV": -6.8, "upper_mark_eV": -0.9}}, "shares_within_0.3_eV_of_the_valence_band_top_percent": {"O 2p": 72, "Ni 3d": 25, "Si 3p": 1, "the rest": 2}, "shares_within_0.3_eV_of_the_conduction_band_bottom_percent": {"Ni 3d": 87, "O 2p": 8, "Si 3p": 1, "the rest": 4}, "shares_of_the_highest_filled_state_percent": {"O 2p": 73, "Ni 3d": 25, "Si 3p": 1, "the rest": 2}, "shares_of_the_lowest_empty_state_percent": {"Ni 3d": 86, "O 2p": 8, "Si 3p": 1, "the rest": 5}}, "structure": {"cell": {"a": 10.001, "b": 8.779, "c": 5.296, "beta": 112.58}, "sites": [["Ni", "4e", 0, 0.0949, 0.25], ["Ni", "4e", 0, 0.7449, 0.25], ["Si", "8f", 0.2063, 0.4099, 0.2017], ["O", "8f", 0.1177, 0.0913, 0.6648], ["O", "8f", 0.123, 0.2506, 0.1537], ["O", "8f", 0.1512, 0.475, 0.8856]], "relaxed_in": "r²SCAN+U (U = 2.4 eV on Ni)", "starting_structure": "a calculated one from the Open Quantum Materials Database"}, "ground_state": {"method": "r²SCAN+U", "program": "our DFT code", "energy_above_hull_meV_per_atom": 21, "magnetic_order": "antiferromagnetic"}, "run_times": {"this_property": ["Our DFT code, r²SCAN+U single point with density of states (40 atoms, 45 k-points, 462-point k-mesh for the density of states, spin-polarised): 3.0 min on 16 vCPUs (AMD EPYC)."]}}